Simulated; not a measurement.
{"formula": "KNH2SO3", "space_group": "Pbcm", "property": "lattice thermal conductivity", "of": {"temperature_K": 300}, "method": {"name": "the phonons' Boltzmann equation with three-phonon, four-phonon and isotope scattering, and wave-like tunnelling between branches, on forces from r²SCAN", "program": "The DFT code, phono3py 4.13 and FourPhonon 1.3, with our own scripts for the force constants", "known_error": "In our tests near 300 K, some in PBEsol, crystals that were too anharmonic for this method or had imaginary modes came out at 0.3 to 4 times the measured value."}, "notes": ["The crystal is taken as perfectly ordered, and any mixing of its elements on one kind of site, as in a solid solution, would usually lower the conductivity, and greatly if their masses differ widely.", "An element's sites are numbered in the order in which the structure lists them.", "Wavevectors q are in the reciprocal axes of the conventional cell.", "The remaining notes are on the crystal's structure and ground state.", "The gap in r²SCAN is typically 20 to 30% too narrow, by our tests."], "caution": "Some of these results are doubtful; see the notes after them.", "structure": {"cell": {"a": 5.915, "b": 8.299, "c": 8.194}, "sites": [["K", "4c", 0.1528, 0.25, 0], ["N", "4d", 0.2122, 0.6801, 0.25], ["H", "8e", 0.2638, 0.6185, 0.1489], ["S", "4d", 0.328, 0.8622, 0.25], ["O", "4d", 0.4252, 0.3472, 0.25], ["O", "8e", 0.2421, 0.5636, 0.6005]], "relaxed_in": "r²SCAN", "starting_structure": "a calculated one from the Materials Project"}, "values": {"conductivity_W_per_m_K": null}, "ground_state": {"method": "r²SCAN", "program": "dft", "energy_above_hull_meV_per_atom": 69, "magnetic_order": "none"}, "notes_on_the_results": {"notes": ["The conductivity isn't settled, since the calculation gives its phonons a mean width of 14.6% of their frequencies, which is too wide for the method, whose limit is 8%. That width may be the method's error, since the crystal has stiff bonds, with phonons up to 3489 cm⁻¹, and where such bonds swing, as in a molecular ion, this method can overstate four-phonon scattering. Without four-phonon scattering, whose calculated rates are unsure once they are so high, the mean width would be 2.4%. The fitted force constants give no imaginary phonon.", "The solution itself came to 1.30 W/(m K), as a mean over directions. That and the figures below may be far off, and count as no values. In our tests, crystals that were too anharmonic mostly came out at 0.4 to 0.9 times their measured conductivities, but CuI at 4 times. The force constants were fitted to the forces in 46 randomly displaced supercells, with Born charges found by perturbation theory with r²SCAN.", "By direction, the solution came to 1.03 W/(m K) along a, 1.18 along b and 1.70 along c.", "The heat capacity is 1.87 MJ/(m³ K). In displacements as large as classical thermal motion's, the cubic forces are 16% of the harmonic ones. The strongest bonds set that figure, which says little of a loosely held atom. Over all the modes, most of which carry little heat, the phonons' widths are on average 14.6% of their frequencies, and would be 2.4% without four-phonon scattering. Four-phonon collisions make 33% of the scattering of those that carry the heat.", "Half of the heat is carried by phonons below 47 cm⁻¹, and nine tenths below 107, in a spectrum that reaches 3489 and whose widest gap runs from 1586 to 3396. Half is carried by free paths of over 5.5 nm, in modes that hold 1.2% of the heat capacity. Half is carried by phonons that are faster than 2.2 km/s, and half by those that live longer than 2.1 ps. These medians follow whichever modes still carry the heat, so more scattering can raise them.", "By frequency, in steps of 20 cm⁻¹ from zero, the shares of the heat are 8, 31, 26, 16, 7, 5, 2 and 2%, with 4% above 160. By branch, counted from the lowest at each wavevector, the first 6 carry 21, 22, 20, 7, 6 and 3%, and the other 90 together 21%.", "These are the 8 modes with the largest shares of the heat on this mesh of 175 wavevectors, each with its number of equivalent wavevectors, its frequency, speed and lifetime, and their joint share: branch 3 at q = (1/7, 0, 0), ×2, 33 cm⁻¹, 4.0 km/s, 6.2 ps, 3.9%; branch 3 at q = (0, 1/5, 0), ×2, 36 cm⁻¹, 4.3 km/s, 4.9 ps, 3.5%; branch 2 at q = (0, 1/5, 1/5), ×4, 31 cm⁻¹, 2.7 km/s, 5.9 ps, 2.9%; branch 2 at q = (1/7, 1/5, 1/5), ×8, 38 cm⁻¹, 2.7 km/s, 3.1 ps, 2.8%; branch 3 at q = (1/7, 1/5, 0), ×4, 45 cm⁻¹, 3.7 km/s, 2.9 ps, 2.7%; branch 1 at q = (0, 1/5, 0), ×2, 15 cm⁻¹, 1.8 km/s, 18 ps, 2.4%; branch 3 at q = (0, 1/5, 1/5), ×4, 48 cm⁻¹, 3.5 km/s, 2.9 ps, 2.3%; branch 3 at q = (0, 0, 1/5), ×2, 36 cm⁻¹, 4.0 km/s, 3.5 ps, 2.3%. The modes nearest Γ also stand for the longer waves that the mesh misses, so their shares, and those of the lowest frequencies, depend on the mesh. The four-phonon rates are sampled at random, so the lifetime and share of a mode that is scattered mostly that way can be far off.", "It would be 38% higher without four-phonon scattering, the same with one isotope of each element, and the same by relaxation times. Tunnelling between modes gives 58% of it, or 0.76 W/(m K), which is left out of the shares of the heat above. Our own correction for the longest sound waves, which phono3py's mesh samples poorly, gives 7% of the conductivity. In grains of 100 nm, whose walls scatter every phonon, it is 1.26 W/(m K), or 97% as much. That includes 0.76 W/(m K) of tunnelling, which was calculated again with the walls' scattering added to the modes' widths. Of the heat in those grains, tunnelling aside, half is carried below 49 cm⁻¹ and nine tenths below 110, and the lowest three branches carry 60%. With tunnelling, the conductivity within such a grain is 0.98 W/(m K) along a, 1.12 along b and 1.67 along c. Tunnelling isn't calculated again for the mean values without four-phonon scattering and with one isotope of each element, but is held at 0.76 W/(m K).", "By the fitted force constants, the lowest optical mode at Γ is 55 cm⁻¹, moving the atoms mostly along c, with 34% of its kinetic energy on O (22% on O2 and 13% on O1), 31% on K and 23% on S; and the lowest mode of the waves that double the cell, at q = (0, 1/2, 0), is 36 cm⁻¹, moving the atoms mostly along a, with 36% of its kinetic energy on O (24% on O2 and 12% on O1), 29% on K and 23% on S. Under 40 cm⁻¹ the fit can be off by tens of cm⁻¹, and can hide a weak instability. A mode can be low because its atoms are heavy, so these shares needn't show which atom is held most loosely.", "At 300 K its phonons are strongly damped. Heat then also shifts their frequencies, which is left out, and can change the value by a third or more. The widths and the four-phonon share may be too high, and the conductivity too low, since the crystal has stiff bonds, with phonons up to 3489 cm⁻¹, and where such bonds swing, as in a molecular ion, this method can overstate four-phonon scattering. Hydrogen's zero-point motion is large, and its effect on the force constants is left out. In our test, r²SCAN gave LiH 1.5 times its measured conductivity, and NaH 3 times a pressed pellet's.", "A separate calculation of its harmonic spectrum, by frozen waves, found no imaginary mode at its own wavevectors."]}, "run_times": {"this_property": ["Drawing of randomly displaced supercells: 3 s on 4 vCPUs (AMD EPYC).", "r²SCAN single point, 46 runs: from 8 s (128 atoms, 2 k-points) to 33 s (160 atoms, 2×2×2 k-mesh) on 16 vCPUs, summing to 11 min.", "r²SCAN single point, 4 runs (96 atoms, 2 k-points): 16 to 17 s each on 4 vCPUs (AMD EPYC), summing to 66 s.", "r²SCAN DFPT permittivity and Born charges with their ground state (32 atoms, 24 k-points, further k-points of its own for the field's response): 18 s on 16 vCPUs (AMD EPYC).", "phono3py and FourPhonon, phonon Boltzmann transport with three-phonon scattering and randomly sampled four-phonon processes, after a fit of force constants to given forces (32 atoms, 175 three-phonon q-points): 9.6 min on 16 vCPUs (AMD EPYC).", "Together these used 5.5 vCPU-hours."]}}